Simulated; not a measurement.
{"fragment": "N2H4", "formula": "H4N2", "covered_by": "I*, 7 in the cell, or 6.2 a nm²", "face": "Mo(110)", "about": "Part of a network of reactions for the thermal atomic layer deposition of Mo on itself. The slab was cut from the crystal at rev-vdW-DF2's lattice (a = 3.149 Å), and is 6.7 Å thick, with its lowest 50% of atoms held. In rev-vdW-DF2's tests of this slab with Cl, CO and an adatom, a finer k-mesh than the energies' moved an energy of adsorption by up to 0.03 eV (1.5%), a wider cell (where the site was the same) by 0.02 eV (0.8%), and more held layers by 0.02 eV (0.9%), where the percentages are of those energies' mean size. ", "method": "Plane-wave PAW DFT in our DFT code. rev-vdW-DF2 made the structures and vibrations, from starts that learned potentials proposed, and r²SCAN+rVV10, optB88-vdW and RPBE are single points on those structures. optB88-vdW is close kin to rev-vdW-DF2, so their agreement shows little. RPBE has no dispersion, so it binds large fragments too weakly, to the slab and to each other. A star marks what is adsorbed. Energies are electronic, with no zero-point energy unless they say so. PET-MAD ran with D3 dispersion. The slab is Mo64, with its lowest 32 atoms held, in a cell of 1.12 nm² by 22.5 Å, with a dipole correction. Its k-mesh is 2×2 shifted for structures and 3×3 for energies, which are extrapolated from a Gaussian smearing of 0.2 eV. Each energy had a search for lower electronic states. rev-vdW-DF2's also tested for a magnet, and the other methods have spin only where it found one. In a bond or a structure the slab's atoms are marked (s) and the layer's (l), and z is from the slab's highest atom under the layer alone. Atoms count as bonded within 1.22 times the sum of their covalent radii plus 0.1 Å, and hollows of different stacking aren't told apart. Wavenumbers are with the slab held still, so by the reduced mass the stretch of a bond to one of its atoms is too low, by up to about half where that atom is much the lighter. The layer is held still too, so the stretch of a heavy atom's bond to one of its light atoms can be several times too low. The layer's copies are spectators, and whatever the equation names is added to them. Every structure has that same count, which stay whole on the slab but are arranged anew, and its energy is taken against the layer alone, as its own search arranged it, which needn't be the lowest way. What is added can squeeze the spectators into the rest of a small cell, which can cost more than on a wide face at this coverage. Only a metal atom that is added, bare or in a complex, may bond to spectators, and not if one of its ligands is their like. Any other bond to one counts as another species, and so as another step. Whether such a layer would form, or last at a process's temperature, isn't tested here.", "the_layer_alone_in_rev-vdW-DF2": {"copies_by_their_bonds": {"I to 3 Mo": 6, "I to 4 Mo": 1}}, "known_errors": ["Against 9 binding energies of H, O and small molecules on Ru, Rh and Ir, derived from measurements, the mean absolute error was 0.33 eV (29% of the mean size) in rev-vdW-DF2, 0.49 (43%) in r²SCAN+rVV10, 0.33 (29%) in optB88-vdW and 0.29 (25%) in RPBE. In rev-vdW-DF2, all of them were too strong. RPBE's error is mostly that of NH₃ and two alkanes, which it binds too weakly or not at all. In rev-vdW-DF2, 7 differences between them of over 0.2 eV (0.61 on average) were 25% off, and 100% had the right sign. So rev-vdW-DF2 missed our pass mark (0.2 eV and 25%, with differences under 50% off and 85% right in sign). Trends between faces are barely tested. No measured case had a halogen, a precursor or a large ligand, or was on Mo or a compound.", "That check is of clean faces. Among spectators only two values were checked, water's binding among O on Ru and CO's barrier to burning among O on Rh (with 0.44 of a layer, against the measured 0.5), and the mean absolute error was 0.18 eV (20% of the mean size) in rev-vdW-DF2, 0.33 (37%) in r²SCAN+rVV10, 0.18 (21%) in optB88-vdW and 0.27 (30%) in RPBE. These are too few for a pass.", "A lower arrangement may exist. A fragment that is no step's reactant has seldom had such a start.", "Of 161 random states and tops on covered faces, a search twice as long from another seed found one lower by over 0.1 eV for 29 (18%), by 1.12 eV at most, and only a higher one for 25. It found one for 1 of the 2 that had none.", "In 14 random cases with no spin in the narrower cells, VASP's r²SCAN+rVV10 gave the saddles' heights over their two ends within 0.008 eV of this program's on average (1.0% of their mean size), and 0.04 eV at worst."], "search": "The learned potential PET-MAD relaxed 72 starts, and then 32 changes to the lowest. Another learned potential relaxed the lowest again. DFT relaxed 3 of the proposed structures.", "reaction": "N2H4(g) → N2H4*", "its_energy_eV": {"covered": {"rev-vdW-DF2": -1.13, "r²SCAN+rVV10": -1.22, "optB88-vdW": -1.15, "RPBE": 0.01, "range": "1.23 eV, 140% of their mean size (0.09 eV without RPBE)", "signs": "too near zero to tell"}, "clean": {"rev-vdW-DF2": -1.73, "r²SCAN+rVV10": -1.88, "optB88-vdW": -1.71, "RPBE": -0.91}}, "rise_from_the_clean_face_eV": {"rev-vdW-DF2": 0.61, "r²SCAN+rVV10": 0.65, "optB88-vdW": 0.56, "RPBE": 0.92, "range": "0.36 eV, 53% of their mean size (0.09 eV without RPBE)", "signs": "agree"}, "in_rev-vdW-DF2": {"bonded": "N to 1 Mo (×2)", "bonded_on_the_clean_face": "N to 1 Mo (×2)", "bonds_to_the_slab_Å": {"N1–Mo(s)": [2.32], "N4–Mo(s)": [2.24]}, "own_bonds_Å": {"N1–H2": 1.03, "N1–H3": 1.03, "N1–N4": 1.46, "N4–H5": 1.03, "N4–H6": 1.03}, "bader_charge_e": 0.05, "bader_charges_e": {"N1": -0.74, "H2": 0.39, "H3": 0.38, "N4": -0.75, "H5": 0.39, "H6": 0.38}, "work_function_eV": {"the_layer_alone": 4.12, "with_it": 3.83}, "wavenumbers_cm-1": "122 163 223 319 401 451 525 920 1099 1104 1120 1330 1499 1517 3222 3236 3302 3328", "to_the_nearest_spectators_Å": ["H6–I(l) 2.85", "H5–I(l) 2.86", "H6–I(l) 2.90"], "structure_Å": "N1 0.00 0.00 2.14; H2 0.94 -0.03 2.57; H3 -0.65 -0.53 2.74; N4 -0.45 1.39 2.05; H5 0.25 2.02 2.48; H6 -1.34 1.48 2.56; Mo(s) 0.20 -0.90 0.01; Mo(s) -0.71 1.66 -0.16; I(l) -3.50 -0.36 2.32; I(l) 0.08 4.86 2.28; I(l) -3.48 3.41 2.26"}, "run_times": ["a search for a fragment's layers with the learned potential PET-MAD (74 atoms): 528 s on 16 vCPUs (AMD EPYC).", "anneals by molecular dynamics, and relaxations with a learned potential, and not DFT (71 atoms): 73 s on one shared H100.", "relaxations with a learned potential, and not DFT, 2 runs (71 to 77 atoms): 1 s each on one shared H100.", "rev-vdW-DF2 relaxation of a slab in our DFT code, 8 runs (71 to 77 atoms): 48 to 242 s each on 16 vCPUs (AMD EPYC, Intel Xeon).", "rev-vdW-DF2 single point on a slab in our DFT code, with a search for lower electronic states, 3 runs (71 to 77 atoms): 50 to 338 s each on 16 vCPUs (AMD EPYC, Intel Xeon).", "a search for a fragment's poses with the learned potential PET-MAD (70 atoms): 176 s on 16 vCPUs (AMD EPYC).", "a search for a fragment's poses among spectators with the learned potential PET-MAD (77 atoms): 348 s on 16 vCPUs (Intel Xeon).", "r²SCAN+rVV10 single point on a slab in our DFT code, with a search for lower electronic states, 2 runs (71 to 77 atoms): 124 to 153 s each on 16 vCPUs (AMD EPYC).", "optB88-vdW single point on a slab in our DFT code, with a search for lower electronic states, 2 runs (71 to 77 atoms): 46 to 47 s each on 16 vCPUs (AMD EPYC).", "RPBE single point on a slab in our DFT code, with a search for lower electronic states, 2 runs (71 to 77 atoms): 42 to 68 s each on 16 vCPUs (AMD EPYC, Intel Xeon).", "rev-vdW-DF2 force constants of an adsorbate by finite differences in our DFT code (77 atoms): 1,147 s on 16 vCPUs (Intel Xeon)."]}